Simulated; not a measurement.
{"formula": "Sn2MoO6", "space_group": "P4_2/mnm", "property": "surface energy and band edges", "of": {"face": "(1 0 1)", "termination": "O, with Sn at 0.11 Å, O at 0.25 Å, O at 1.40 Å and Mo at 1.52 Å beneath it as cut"}, "method": {"name": "r²SCAN+U (U = 2.7 eV on Mo) on a slab, with HSE06 for the band edges that are marked so", "program": "dft", "known_error": "Magnets with a gap are untested, and on ten faces of other crystals ionisation energies were on average 0.8 eV too low in r²SCAN and 0.4 eV off in HSE06, and up to 1.7 and 1.1 too low. No slab in those tests had a U."}, "notes": ["The slab was started in the crystal's magnetic order, and no other was tried at the face.", "The band edges are the crystal's own, and leave out the face's states in the gap.", "The moments are sizes, for each element's outermost atoms, however deep those lie. Each is within a sphere whose radius is about 0.4 of its atom's shortest bond, so a change in that bond at the face changes the value by that alone.", "The cut breaks 15.8 Sn–O (2.05 to 2.09 Å) bonds per nm², for the two new faces together.", "The slab is bare and stoichiometric. A learned potential (PET-OMat) chose its cut and starting positions, from which r²SCAN+U relaxed it, with its middle held. A reconstruction may have been missed.", "The values leave out spin–orbit coupling.", "The remaining notes are on the crystal's structure and ground state.", "The gap in r²SCAN+U may be too narrow, but a U on Mo or W can also open a gap in a crystal that is really a metal.", "r²SCAN+U can choose the wrong magnetic order, or give one to a crystal that really has none."], "caution": "Some of these results are doubtful; see the notes after them.", "structure": {"cell": {"a": 4.725, "c": 9.626}, "sites": [["Sn", "4e", 0, 0, 0.3329], ["Mo", "2a", 0, 0, 0], ["O", "4f", 0.3011, 0.3011, 0], ["O", "8j", 0.3061, 0.3061, 0.3344]], "relaxed_in": "r²SCAN+U (U = 2.7 eV on Mo)", "starting_structure": "a calculated one from the Alexandria database", "slab": {"atoms": 180, "thickness_A": 21.2, "surface_cell": {"a": 9.45, "b": 10.72, "gamma": 90.0}}}, "values": {"surface_energy_J_per_m2": 1.23, "ionisation_energy_eV": 5.26, "electron_affinity_eV": 3.68, "ionisation_energy_hse06_eV": 5.16, "electron_affinity_hse06_eV": 3.25, "gap_at_face_eV": 1.23, "empty_surface_states_below_conduction_bottom_eV": 0.36, "tensile_surface_stress_averaged_over_directions_N_per_m": 0.7, "outer_atoms_move_out_from_slab_middle_A": {"O": -0.1}, "moment_within_spheres_of_topmost_atoms_μB": {"Mo": 0.0}, "their_moment_within_spheres_in_the_crystal_μB": {"Mo": 1.13}}, "ground_state": {"method": "r²SCAN+U", "program": "dft", "energy_above_hull_meV_per_atom": 17, "magnetic_order": "antiferromagnetic"}, "notes_on_the_results": {"notes": ["In HSE06 the crystal and the slab may have their open shells in different states, so its band edges are less sure.", "In the slab's middle, the orbitals that have a U started from the crystal's own filling. Near its faces they went on from a thinner slab's, which had started from that too. The free atoms were slightly shaken. Some or all of the outer Mo ions ended in another filling than the crystal's. The outer ions' other fillings weren't searched, and one may lie lower."]}, "run_times": {"this_property": ["The learned potential PET-OMat, first guess at the structure, which DFT may not use (36 atoms): 11 s on 4 vCPUs (Intel Xeon).", "The learned potential PET-OMat, screening and relaxations of candidate slabs, 4 runs: from 98 s (at most 96 atoms, 1 face) to 8.5 min (at most 200 atoms, 9 faces) on 16 vCPUs, summing to 15 min.", "r²SCAN+U relaxation in a fixed cell, 9 runs (spin-polarised): from 1.9 min (36 atoms, 45 k-points, 6 steps) to 17 min (72 atoms, 32 k-points, cell with vacuum, 10 steps) on 16 vCPUs (AMD EPYC), summing to 58 min.", "r²SCAN+U single point, 11 runs (spin-polarised): from 17 s (36 atoms, 45 k-points) to 7.4 min (72 atoms, 72 k-points, cell with vacuum) on 16 vCPUs (AMD EPYC), summing to 26 min.", "r²SCAN+U single point with band energies, 3 runs (spin-polarised): from 18 s (36 atoms, 45 k-points, bands at 1 k-point) to 12 min (180 atoms, 6 k-points, bands at 14 k-points, cell with vacuum) on 16 vCPUs (AMD EPYC), summing to 18 min.", "HSE06 single point with band energies, 2 runs (36 atoms, 45 k-points, bands at 2 k-points, spin-polarised): 86 to 94 s each on 32 vCPUs (AMD EPYC).", "PBEsol+U single point, 2 runs (36 atoms, 12 k-points, spin-polarised): 20 s each on 4 vCPUs (AMD EPYC).", "PBEsol+U search for the lowest filling of the orbitals (36 atoms, 12 k-points, spin-polarised, light settings): 2.1 min on 4 vCPUs (AMD EPYC).", "HSE06 single point (108 atoms, 4 k-points, spin-polarised, cell with vacuum): 4.3 h on 32 vCPUs (Intel Xeon).", "HSE06 single point, unfinished (72 atoms, 6 k-points, spin-polarised, cell with vacuum): 20 h on 16 vCPUs (AMD EPYC).", "Together these used 490 vCPU-hours.", "These runs were for 3 cuts of its faces together."]}}